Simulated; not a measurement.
{"title": "AsH₃(g) → AsH₂* + H*, at the two atoms of one dimer (bare Si and bare Si) on Si(001)-2×1, with one Ge atom just under the site", "sort": "dissociative adsorption", "process": "epitaxy on Si from the vapour, or its doping, pretreatment or contamination", "equation": "AsH₃(g) → AsH₂* + H*", "surface": "Si(001)-2×1, with one Ge atom just under the site: rows of dimers, eight to a cell. It is clean. The site is the two atoms of one dimer (Si and Si), which are bare. In the equation, * marks a group on the surface.", "molecules": ["arsine"], "series": [{"series": "dissociative adsorption, as a guest atom changes (reaction: AsH₃(g) → AsH₂* + H*; crystal: Si; face: (001)-2×1; cover of the other sites: none; at the two atoms of one dimer (bare Si and bare Si))", "what_changes": "a guest atom", "here": "with one Ge atom just under the site"}, {"series": "dissociative adsorption, as the reaction changes (crystal: Si; face: (001)-2×1; cover of the other sites: none; a guest atom: with one Ge atom just under the site; at the two atoms of one dimer (bare Si and bare Si))", "what_changes": "the reaction", "here": "AsH₃(g) → AsH₂* + H*"}], "method": {"slab": "The slab has 7 atomic layers, and was built at the bulk's r²SCAN+rVV10 lattice constants. Its lowest two layers are held, as is the underside's ending of H. The top's reconstruction and cover were chosen, and weren't tested against others. For this record DFT relaxed all but the 64 held atoms of the slab's 144 (GeSi₁₁₁H₃₂), in a periodic cell of 15.37 by 15.37 Å at 90° (2.36 nm²) that is 25 Å high.", "dft": "Plane-wave PAW DFT in our DFT code, with a cutoff of 510 eV (around which the plane waves fade out), the single k-point (0.25, 0.25), Gaussian smearing of 0.02 eV and a dipole correction. Each gas is one molecule in a box, at the same cutoff. Structures were converged on r²SCAN+rVV10's own forces, to 0.03 eV/Å unless a doubt says otherwise, by our optimiser, in which a learned potential only chooses the next point. Each energy is then a single point with a search for lower electronic states, magnetic ones included. The values in HSE06-D3(BJ), rev-vdW-DF2 and RPBE are such single points on r²SCAN+rVV10's structures, and not those methods' own minima or saddles. RPBE has no dispersion term, so can put a state that dispersion binds, as it does a large adsorbed molecule, far too high.", "search": "Paths were searched with the potential PET-MAD (PET-MAD-S 1.6, learned from r²SCAN without spin), with D3(BJ) added. From 2 choices of reacting atoms it relaxed 215 poses with the bonds half made, tried to climb from 26 of them to saddles, and drove the bonds from 20 other starts, and found 26 paths, repeats included. Some of those tries were on this slab with its other bare atoms of group IV capped by H, since the potential can let them catch the fragments. A saddle from there was only a first guess on the bare slab. 3 of the lowest paths were then tried in DFT. The record gives one that runs downhill from the gas if there is one, and otherwise the lowest, preferring those without side reactions. Each saddle has a negative curvature in DFT, and was followed down on both sides. A lower path, or another reaction altogether, may exist. Any barrier between the gas and the path's start wasn't searched for in DFT.", "zero_point_terms": "They are harmonic, from the vibrations of 10 atoms at and around the reacting bonds, with all the others held. Each is for r²SCAN+rVV10's own states, and needn't suit a method whose value is between others.", "warnings": "The optimiser's points go through the program's interface for dynamics, which can warn of a trajectory's energy whenever the search jumps to an unrelated structure. A real change of electronic state at a given structure shows against its single point, and is then listed as a doubt."}, "known_errors": ["This sort of step missed our check against measurements. Against 3 measured activation energies of hydrides' and HCl's sticking on Si(001) and Ge(001), with zero-point terms added and the lowest of our mechanisms for each, r²SCAN+rVV10 was off by 0.33 eV on average (98% of their mean size), and too low in each. On the same structures the error was 0.26 eV (77%) in HSE06-D3(BJ), 0.21 eV (62%) in rev-vdW-DF2, 0.19 eV (57%) in RPBE. An apparent activation energy of sticking is only a rough measure of the saddle's energy from the gas.", "In 94 random steps of this kind, a second search with two to four times the tries found a path more than 0.1 eV lower, or one with no barrier, in 6, where barriers averaged 1.0 eV. Six slower ones hadn't ended, and neither search can find a mechanism that wasn't among its routes.", "On our structures, mostly of non-metals, VASP's single points repeated 133 of r²SCAN+rVV10's barriers to 0.008 eV on average (1% of their mean size), and 159 reaction energies to 0.012 eV (1%). A finer k-mesh moved such values by under 0.01 eV on average (under 1%), and by 0.17 eV at most.", "Energies are electronic ones, extrapolated to no smearing, with no zero-point, thermal or entropy terms and no spin–orbit coupling. They hold for this slab and coverage, and the slab's size wasn't varied for this case."], "reacting_bonds": {"site_and_mechanism": "AsH₂ goes to a surface Si atom and H to the other", "bonds_to_form": ["As145–Si12", "H146–Si11"], "bonds_to_break": ["As145–H146"]}, "outcome": "One saddle was found on the path.", "values": [{"quantity": "barrier", "definition": "The energy of the saddle less that of the path's start.", "eV": {"r²SCAN+rVV10": 0.58, "HSE06-D3(BJ)": 0.65, "rev-vdW-DF2": 0.57, "RPBE": 0.54}, "agreement": "The slab's 3 methods with dispersion span 0.08 eV, or 14% of r²SCAN+rVV10's value.", "zero_point_term_to_add_eV": {"r²SCAN+rVV10": -0.08}}, {"quantity": "saddle's energy from the gas", "definition": "The energy of the saddle less that of the reactants apart. It's negative where the saddle lies below the gas's level.", "eV": {"r²SCAN+rVV10": -0.45, "HSE06-D3(BJ)": -0.57, "rev-vdW-DF2": -0.31, "RPBE": 0.09}, "agreement": "The slab's 3 methods with dispersion agree on the sign, and span 0.26 eV, or 58% of r²SCAN+rVV10's value. RPBE, without dispersion, has the opposite sign to r²SCAN+rVV10.", "zero_point_term_to_add_eV": {"r²SCAN+rVV10": -0.01}}, {"quantity": "reverse barrier", "definition": "The energy of the saddle less that of the path's end.", "eV": {"r²SCAN+rVV10": 2.1, "HSE06-D3(BJ)": 2.05, "rev-vdW-DF2": 1.98, "RPBE": 1.97}, "agreement": "The slab's 3 methods with dispersion span 0.12 eV, or 6% of r²SCAN+rVV10's value.", "zero_point_term_to_add_eV": {"r²SCAN+rVV10": -0.08}}, {"quantity": "adsorption energy", "definition": "The energy of the path's start less that of the reactants apart. It's negative where the gas binds. In that state Si12–As145 formed already, though none of the step's bonds has parted. Only places near the reacting sites were searched.", "eV": {"r²SCAN+rVV10": -1.03, "HSE06-D3(BJ)": -1.22, "rev-vdW-DF2": -0.88, "RPBE": -0.45}, "agreement": "The slab's 3 methods with dispersion agree on the sign, and span 0.34 eV, or 33% of r²SCAN+rVV10's value. RPBE, without dispersion, has the same sign as r²SCAN+rVV10.", "zero_point_term_to_add_eV": {"r²SCAN+rVV10": 0.07}}, {"quantity": "reaction energy", "definition": "The energy of the path's end less that of the reactants apart. It's negative where the step releases energy. The product is the minimum in which this path ends, and may not be the lowest.", "eV": {"r²SCAN+rVV10": -2.55, "HSE06-D3(BJ)": -2.62, "rev-vdW-DF2": -2.29, "RPBE": -1.87}, "agreement": "The slab's 3 methods with dispersion agree on the sign, and span 0.33 eV, or 13% of r²SCAN+rVV10's value. RPBE, without dispersion, has the same sign as r²SCAN+rVV10.", "zero_point_term_to_add_eV": {"r²SCAN+rVV10": 0.07}}], "rate_constants": {"about": "log₁₀ of rates in s⁻¹ over one saddle at one site, by harmonic transition-state theory. Each takes its method's energies, and r²SCAN+rVV10's quantum vibrations of the atoms that the zero-point terms cover, with those under 50 cm⁻¹ raised to that. The spread is that of the methods with dispersion. It isn't the whole error, since tunnelling, other paths, anharmonic motion and the other atoms' entropy are left out. None is given where a barrier is too low for the theory, or from a molecule that the method binds by under 3kT. They haven't been checked against measurements, and aren't rates of growth or etching.", "tables": [{"of": "From the gas over the saddle. It's for a free site and an ideal gas at 1 Torr, and holds while adsorbed molecules mostly desorb again. None is given where they would mostly fill the site.", "rates": [{"celsius": 400, "log10_per_second": {"r²SCAN+rVV10": null, "HSE06-D3(BJ)": null, "rev-vdW-DF2": 4.3, "RPBE": 1.3}}, {"celsius": 600, "log10_per_second": {"r²SCAN+rVV10": null, "HSE06-D3(BJ)": null, "rev-vdW-DF2": 4.0, "RPBE": 1.6}}, {"celsius": 800, "log10_per_second": {"r²SCAN+rVV10": 4.4, "HSE06-D3(BJ)": null, "rev-vdW-DF2": 3.7, "RPBE": 1.8}}, {"celsius": 1000, "log10_per_second": {"r²SCAN+rVV10": 4.2, "HSE06-D3(BJ)": null, "rev-vdW-DF2": 3.6, "RPBE": 2.0}}]}, {"of": "From the path's start over the saddle. The molecule can desorb instead, so this doesn't rank gases by how readily they react.", "rates": [{"celsius": 400, "log10_per_second": {"r²SCAN+rVV10": 8.8, "HSE06-D3(BJ)": 8.3, "rev-vdW-DF2": 8.9, "RPBE": 9.1}, "spread_in_decades": 0.6}, {"celsius": 600, "log10_per_second": {"r²SCAN+rVV10": 9.7, "HSE06-D3(BJ)": 9.3, "rev-vdW-DF2": 9.8, "RPBE": 9.9}, "spread_in_decades": 0.5}, {"celsius": 800, "log10_per_second": {"r²SCAN+rVV10": 10.3, "HSE06-D3(BJ)": 9.9, "rev-vdW-DF2": 10.3, "RPBE": 10.5}, "spread_in_decades": 0.4}, {"celsius": 1000, "log10_per_second": {"r²SCAN+rVV10": 10.7, "HSE06-D3(BJ)": 10.4, "rev-vdW-DF2": 10.7, "RPBE": 10.8}, "spread_in_decades": 0.3}]}, {"of": "Backwards from the path's end over the saddle.", "rates": [{"celsius": 400, "log10_per_second": {"r²SCAN+rVV10": -2.2, "HSE06-D3(BJ)": -1.9, "rev-vdW-DF2": -1.3, "RPBE": -1.2}, "spread_in_decades": 0.9}, {"celsius": 600, "log10_per_second": {"r²SCAN+rVV10": 1.3, "HSE06-D3(BJ)": 1.6, "rev-vdW-DF2": 2.0, "RPBE": 2.1}, "spread_in_decades": 0.7}, {"celsius": 800, "log10_per_second": {"r²SCAN+rVV10": 3.5, "HSE06-D3(BJ)": 3.8, "rev-vdW-DF2": 4.1, "RPBE": 4.2}, "spread_in_decades": 0.6}, {"celsius": 1000, "log10_per_second": {"r²SCAN+rVV10": 5.1, "HSE06-D3(BJ)": 5.3, "rev-vdW-DF2": 5.5, "RPBE": 5.6}, "spread_in_decades": 0.4}]}]}, "notes": ["HSE06-D3(BJ)'s values are less sure, since the program warned of the surface before the step, the path's start, the saddle and the path's end (dispersion reference change)."], "states": {"about": "All of these are r²SCAN+rVV10's, unless a key names another method. An atom's number is its place in the cell, and a bonded neighbour is any atom within about 1.3 times the sum of the covalent radii, which at a saddle can be a mere contact. Energies count from the surface before the step, with any arriving gas far away. An imaginary wavenumber is from DFT's curvature along a direction that the optimiser's model gave, so its size is a lower limit. Stiff vibrations are the harmonic ones above 1300 cm⁻¹, of the atoms around the reacting bonds alone. Bader's charges are left out where their basins were doubtful, and on a slab with covalent bonds between like atoms, where their signs can mislead. Löwdin's are on another scale, and are too positive by the electrons that their orbitals miss, as their mean shows. A slab's gap and edges are those of the whole thin slab at its k-points, surface states and underside included, so they aren't the material's own. Those points omit Γ, so they can overstate even the slab's gap, and serve only to compare states. Where a molecule has no bound empty level, its LUMO is a state of its box. The dipole is the whole cell's, and is positive where its positive end is on top.", "in_order": [{"state": "the surface before the step", "is": "a minimum", "bonded_neighbours_Å": {"Si11": "Si12 2.34, Si27 2.39, Ge23 2.44", "Si12": "Si28 2.33, Si24 2.34, Si11 2.34"}, "loewdin_charges_e": {"Si11": -0.09, "Si12": 0.24, "mean of all atoms": 0.04}, "gap_eV": {"r²SCAN+rVV10": 0.59, "HSE06-D3(BJ)": 0.97}, "band_edges_from_the_vacuum_eV": {"r²SCAN+rVV10": {"highest_filled": -5.35, "lowest_empty": -4.76}, "HSE06-D3(BJ)": {"highest_filled": -5.51, "lowest_empty": -4.54}}, "dipole_e_Å": -0.33}, {"state": "the arriving gas", "is": "a molecule of AsH₃", "lengths_Å": {"As145–H146": 1.52}, "stiff_vibrations_per_cm": [2189, 2204, 2204], "bonded_neighbours_Å": {"As145": "H148 1.52, H147 1.52, H146 1.52", "H146": "As145 1.52"}, "loewdin_charges_e": {"As145": 0.09, "H146": 0.03, "mean of all atoms": 0.04}, "homo_lumo_gap_eV": {"r²SCAN+rVV10": 6.79, "HSE06-D3(BJ)": 6.85}}, {"state": "the path's start", "is": "a minimum", "energy_eV": -1.03, "lengths_Å": {"As145–Si12": 2.42, "H146–Si11": 4.29, "As145–H146": 1.5}, "stiff_vibrations_per_cm": [2110, 2261, 2280], "bonded_neighbours_Å": {"Si11": "Si27 2.40, Si12 2.43, Ge23 2.45", "Si12": "Si28 2.36, Si24 2.37, Si11 2.43, As145 2.42", "As145": "H146 1.50, H148 1.50, H147 1.51, Si12 2.42", "H146": "As145 1.50"}, "loewdin_charges_e": {"Si11": -0.15, "Si12": 0.12, "As145": 0.44, "H146": 0.07, "mean of all atoms": 0.04}, "gap_eV": {"r²SCAN+rVV10": 0.61, "HSE06-D3(BJ)": 0.99}, "dipole_e_Å": 0.18}, {"state": "the saddle", "is": "a saddle", "energy_eV": -0.45, "lengths_Å": {"As145–Si12": 2.4, "H146–Si11": 2.13, "As145–H146": 1.64}, "angles_deg": {"H146–As145–Si12": 86, "As145–H146–Si11": 114}, "imaginary_wavenumber_per_cm": 847, "stiff_vibrations_per_cm": [1459, 2118, 2246], "bonded_neighbours_Å": {"Si11": "Si27 2.38, Si12 2.42, Ge23 2.43", "Si12": "Si28 2.35, Si24 2.35, Si11 2.42, As145 2.40", "As145": "H148 1.50, H147 1.52, H146 1.64, Si12 2.40", "H146": "As145 1.64"}, "loewdin_charges_e": {"Si11": -0.12, "Si12": 0.09, "As145": 0.31, "H146": 0.06, "mean of all atoms": 0.04}, "gap_eV": {"r²SCAN+rVV10": 0.62, "HSE06-D3(BJ)": 0.99}, "dipole_e_Å": 0.11}, {"state": "the path's end", "is": "a minimum", "energy_eV": -2.55, "lengths_Å": {"As145–Si12": 2.38, "H146–Si11": 1.49, "As145–H146": 3.88}, "stiff_vibrations_per_cm": [2119, 2149, 2167], "bonded_neighbours_Å": {"Si11": "H146 1.49, Si27 2.36, Si12 2.40, Ge23 2.40", "Si12": "Si28 2.36, Si24 2.36, Si11 2.40, As145 2.38", "As145": "H148 1.52, H147 1.53, Si12 2.38", "H146": "Si11 1.49"}, "loewdin_charges_e": {"Si11": 0.2, "Si12": 0.11, "As145": 0.03, "H146": -0.04, "mean of all atoms": 0.04}, "gap_eV": {"r²SCAN+rVV10": 0.65, "HSE06-D3(BJ)": 1.03}, "dipole_e_Å": -0.25}]}, "structures": {"about": "Positions in Å of the reacting groups and the atoms that hold them, with the vacuum along +z. The slab is periodic in its plane, so two bonded atoms may be printed a cell apart. The minima and saddles are r²SCAN+rVV10's.", "the path's start": "Si11 8.33 7.73 15.38; Si12 10.68 7.70 14.76; Ge23 7.78 5.90 13.85; Si24 11.40 5.68 13.76; Si27 7.82 9.49 13.82; Si28 11.41 9.70 13.76; As145 11.93 7.68 16.83; H146 11.71 8.81 17.79; H147 13.43 7.72 16.66; H148 11.76 6.49 17.73", "the saddle": "Si11 8.41 7.73 15.23; Si12 10.79 7.70 14.78; Ge23 7.76 5.85 13.84; Si24 11.42 5.67 13.79; Si27 7.80 9.53 13.79; Si28 11.43 9.72 13.77; As145 10.92 7.82 17.17; H146 9.30 8.08 17.13; H147 12.02 8.50 17.97; H148 11.00 6.42 17.70", "the path's end": "Si11 8.51 7.73 15.03; Si12 10.91 7.69 14.99; Ge23 7.77 5.81 13.80; Si24 11.42 5.72 13.80; Si27 7.80 9.58 13.76; Si28 11.41 9.66 13.79; As145 11.74 7.83 17.22; H146 7.94 7.73 16.41; H147 13.18 7.74 16.71; H148 11.65 6.32 17.39"}, "run_times": ["relaxations with the learned potential PET-MAD and D3(BJ) (144 atoms): 29 s on 8 vCPUs (Intel Xeon).", "r²SCAN+rVV10 relaxation in our DFT code, with the learned potential PET-MAD choosing the steps, 4 runs (144 to 148 atoms): 48 to 127 s each on 16 vCPUs (AMD EPYC).", "r²SCAN+rVV10 single point in our DFT code, with a search for lower electronic states, 7 runs (144 to 148 atoms): 122 to 237 s each on 16 vCPUs (AMD EPYC, Intel Xeon).", "search for the step's paths with the learned potential PET-MAD and D3(BJ), 2 runs (148 to 162 atoms): 3,637 to 4,608 s each on 16 vCPUs (AMD EPYC).", "r²SCAN+rVV10 relaxation of a molecule in our DFT code, with the learned potential PET-MAD choosing the steps (4 atoms): 14 s on 8 vCPUs (AMD EPYC).", "r²SCAN+rVV10 single point of a molecule in our DFT code, with a search for lower electronic states (4 atoms): 15 s on 8 vCPUs (AMD EPYC).", "r²SCAN+rVV10 search for saddles and their ends in our DFT code, with the learned potential PET-MAD choosing the steps (148 atoms): 1,216 s on 16 vCPUs (AMD EPYC).", "rev-vdW-DF2 single point of a molecule in our DFT code, with a search for lower electronic states (4 atoms): 11 s on 8 vCPUs (AMD EPYC).", "RPBE single point of a molecule in our DFT code, with a search for lower electronic states (4 atoms): 7 s on 8 vCPUs (AMD EPYC).", "HSE06-D3(BJ) single point of a molecule in our DFT code, with a search for lower electronic states (4 atoms): 12 s on 8 vCPUs (AMD EPYC).", "rev-vdW-DF2 single point in our DFT code, with a search for lower electronic states (144 atoms): 57 s on 16 vCPUs (AMD EPYC).", "RPBE single point in our DFT code, with a search for lower electronic states (144 atoms): 42 s on 16 vCPUs (AMD EPYC).", "HSE06-D3(BJ) single point in our DFT code, with a search for lower electronic states (144 atoms): 24 s on one H200.", "rev-vdW-DF2 single points on 3 structures in our DFT code, with a search for lower electronic states (148 atoms): 534 s on 16 vCPUs (Intel Xeon).", "RPBE single points on 3 structures in our DFT code, with a search for lower electronic states (148 atoms): 191 s on 16 vCPUs (AMD EPYC).", "HSE06-D3(BJ) single points on 3 structures in our DFT code, with a search for lower electronic states (148 atoms): 57 s on one H200.", "r²SCAN+rVV10 force constants by finite differences in our DFT code, 4 runs (144 to 148 atoms): 420 to 765 s each on 16 vCPUs (AMD EPYC).", "r²SCAN+rVV10 force constants by finite differences in our DFT code (4 atoms): 38 s on 8 vCPUs (AMD EPYC)."]}